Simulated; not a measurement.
{"formula": "HgZnS2", "space_group": "Pmn2_1", "property": "point defect", "of": {"defect": "interstitial S"}, "method": {"name": "r²SCAN supercell at one k-point, searched from several starting structures in PBEsol, corrected for its size, and set against HSE06's band edges", "program": "VASP 6.6.1, with our DFT code for the band edges and the permittivity, and pydefect 0.10.1 for the correction"}, "notes": ["Charges from +2 to −2 were calculated, in a supercell of 48 atoms whose images lie 9.6 Å apart. There, at one mean-value k-point, away from Γ, VASP relaxed 19 defect structures with PBEsol, and then, with r²SCAN, the best at each charge that the defect held. A relaxation stops, often at its first step in the second functional, once it is predicted to gain under 4 meV more in the first or 8 meV in the second, and that gain is counted. One that runs out of steps may have up to 50 meV left. The size correction (after Kumagai and Oba) uses a static permittivity of 12.1 to 14.9 by axis."], "caution": "Some of these results are doubtful; see the notes after them.", "values": {"host_band_gap_eV": 1.49, "stable_charges": [2, 1, 0], "transition_levels": [{"charges": "+2/+1", "above_valence_band_eV": 0.37, "below_conduction_band_eV": 1.12}, {"charges": "+1/0", "above_valence_band_eV": 0.46, "below_conduction_band_eV": 1.03}], "formation_energy_with_fermi_level_at_valence_band_top_eV": {"+2": 0.82, "+1": 1.19, "0": 1.66, "-1": 3.84, "-2": 5.52}, "formation_energy_with_fermi_level_in_mid_gap_eV": 1.66, "growth_for_these_energies": {"favours_the_defect": "most", "chemical_potentials_from_elements_at_0_K_eV": {"S": 0.0}, "in_equilibrium_with": ["the phases into which the crystal would decompose, in its place", "elemental S"]}, "opposite_growth": {"chemical_potentials_from_elements_at_0_K_eV": {"S": -0.48}, "in_equilibrium_with": ["the phases into which the crystal would decompose, in its place", "elemental Hg", "solid HgS from the Materials Project"], "adds_to_formation_energy_eV": 0.48}, "unpaired_electrons": {"+2": 0, "+1": 1, "0": 0}, "capture_of_a_carrier": {"charge_before": 1, "captures": "electron", "zero_phonon_line_eV": 1.03, "relaxation_energy_eV": 0.39, "mean_phonon_energy_meV": 33, "huang_rhys_factor": null, "classical_barrier_to_nonradiative_capture_eV": 0.26, "emission_peak_if_radiative_eV": 0.64, "emission_width_at_300_K_eV": 0.36}}, "structure": {"cell": {"a": 3.957, "b": 7.012, "c": 6.495}, "sites": [["Hg", "2a", 0, 0.1002, 0], ["Zn", "2a", 0, 0.4212, 0.4962], ["S", "2a", 0, 0.1066, 0.6062], ["S", "2a", 0, 0.4409, 0.1331]], "relaxed_in": "r²SCAN", "starting_structure": "a calculated one from the Alexandria database"}, "ground_state": {"method": "r²SCAN", "program": "our DFT code", "energy_above_hull_meV_per_atom": 39, "magnetic_order": "none"}, "notes_on_the_results": {"notes": ["Aligned by the mean electrostatic potential, HSE06's valence-band top lies 0.37 eV below r²SCAN's, and its conduction-band bottom 0.24 eV above r²SCAN's, whose gap is 0.89 eV with the supercell's settings. These values leave out spin–orbit coupling, which hardly changes the ground state's gap. Unless it is said below, a deep level stays put while those edges move, so its depth changes by that edge's shift.", "At a charge of 0, it has 1 S at 2.02 Å and 1 Zn at 2.31 Å, and one S atom has moved 1.1 Å away from it. At a charge of +1, with one unpaired electron and 63% of the atoms' spin on two S, it has 1 S at 1.96 Å, and one S atom has moved 0.9 Å away from it. At a charge of +2, it has 2 S at 2.07 to 2.10 Å, and one Hg atom has moved 0.9 Å away from it.", "These energies put the crystal 39 meV per atom above its competing phases of other formulas, so it is taken as level with them, which narrows the chemical potentials' range or fixes them.", "At a charge of +1 the defect can capture an electron from the conduction-band bottom, which frees 1.03 eV. The atoms then move, by 6.6 amu^½ Å in mass-weighted distance, and give 0.39 eV to phonons, so the emission peaks at 0.64 eV. Of that relaxation, 0.13 eV is the correction for the cell's size, mostly for the ions' polarisation beyond it. The motion and its forces are only those within the cell. By the forces that set off that motion, the phonons' mean energy is 33 meV, and so the Huang–Rhys factor is 12. That makes the band 0.27 eV wide at half its height in the cold, and 0.36 eV at 300 K. The two states' parabolas cross 0.26 eV up, which is the classical barrier to capture without light. Any error in HSE06's gap passes into these energies. Stiff modes rule the phonons' mean energy, and far softer ones the atoms' motion, so that Huang–Rhys factor can't be trusted. In our tests in GaN, this method's emission peaks were 0.15 to 0.9 eV too low.", "The charge +1 is stable by only 0.05 eV, which is within this method's error, so it may not be stable at all. Each charge's spin was chosen at a k-point that splits degenerate levels, and in PBEsol unless another came close there, so a higher one may be the true one. Only its likeliest places were calculated, so a lower one may have been missed. Only the nearest neighbours are listed, so longer bonds may be left out.", "The remaining notes are on the crystal's structure and ground state.", "Another structure of this formula, one built by analogy in space group P-4m2, lies 5 meV per atom below the crystal.", "Without spin–orbit coupling, a narrow gap in r²SCAN of a compound of Sb, Te, Hg or Tl can be too wide as well as too narrow."], "on_the_method": {"known_error": "This sort of defect wasn't checked systematically, but donors' levels deeper than 0.1 eV were 0.4 eV from measured ones on average, and anion vacancies' 0.6 eV; formation energies were 0.5 eV off for Schottky and Frenkel pairs, nearly all in halides, and a like calculation of neutral oxygen vacancies was 0.8 eV off."}}, "run_times": {"this_property": ["Our DFT code, r²SCAN single point (8 atoms, 54 k-points): 9 s on 4 vCPUs (Intel Xeon).", "Our DFT code, HSE06 single point (8 atoms, 108 k-points): 96 s on 16 vCPUs (Intel Xeon).", "Our DFT code, r²SCAN single point with band energies (8 atoms, 108 k-points, bands at 4 k-points): 12 s on 4 vCPUs (Intel Xeon).", "Our DFT code, r²SCAN DFPT Γ-point phonons, permittivity and Born charges with their ground state (8 atoms, 128 k-points, further k-points of its own for the field's response): 47 s on 16 vCPUs (Intel Xeon).", "pydefect, finite-size charge corrections, 17 runs: 2 s each on 4 vCPUs (Intel Xeon), summing to 34 s.", "Its runs, timed or not, include those on the perfect crystal, and any on an element, but not those behind its hull of competing phases."]}}